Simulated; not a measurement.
{"formula": "Sr3La4O9", "space_group": "Cc", "property": "second-order optical susceptibility", "method": {"name": "r²SCAN perturbation theory to third order, for the electrons at low frequency with the ions held", "program": "The DFT code, with our own scripts for the figures over directions", "known_error": "In our tests on 17 crystals with gaps over 1.5 eV in r²SCAN, a main entry was typically 15% from the one measured with infrared light and at worst 3 times it, in NaNO₂, and small entries were far rougher."}, "notes": ["The response has local fields but no excitons, and keeps r²SCAN's own gap, which is about 4.3 eV on its k-mesh, though a mesh can miss the band edges.", "d is half of χ⁽²⁾, in Voigt's notation with x along a, y along b and z normal to both. Symmetry, and Kleinman's at low frequency, gives the entries that aren't listed, and all change sign in the inverted crystal.", "A powder's d is Kurtz and Perry's root mean square over orientations, which ignores phase matching. The largest d is a size, without its sign.", "Miller's ratio is the powder's d over the cube of the mean linear susceptibility.", "The remaining notes are on the crystal's structure and ground state.", "The gap in r²SCAN is typically 20 to 30% too narrow, by our tests."], "values": {"powder_d_pm_per_V": 0.88, "largest_d_with_pump_and_harmonic_polarised_alike_pm_per_V": 1.97, "light_polarised_for_that_d": "at θ = 87° from z and φ = 0° from x", "d_pm_per_V": {"d11": -1.96, "d33": -0.73, "d12": 0.31, "d13": 0.2, "d32": -0.18, "d31": -0.11}, "refractive_indices_for_light_polarised": {"at θ = 33° from z and φ = 180° from x": 2.041, "along b": 2.052, "at θ = 57° from z and φ = 0° from x": 2.055}, "miller_ratio_pm_per_V": 0.027}, "structure": {"cell": {"a": 11.781, "b": 7.293, "c": 13.427, "beta": 115.21}, "sites": [["Sr", "4a", 0, 0.0652, 0], ["Sr", "4a", 0.0964, 0.1603, 0.276], ["Sr", "4a", 0.1809, 0.4188, 0.9453], ["La", "4a", 0.0961, 0.3593, 0.6592], ["La", "4a", 0.3056, 0.1249, 0.5674], ["La", "4a", 0.3541, 0.3124, 0.225], ["La", "4a", 0.376, 0.1292, 0.863], ["O", "4a", 0.0643, 0.1377, 0.847], ["O", "4a", 0.0927, 0.2656, 0.4725], ["O", "4a", 0.1281, 0.3467, 0.1071], ["O", "4a", 0.1983, 0.0576, 0.682], ["O", "4a", 0.2924, 0.4299, 0.8196], ["O", "4a", 0.3316, 0.1756, 0.3971], ["O", "4a", 0.3696, 0.1863, 0.0443], ["O", "4a", 0.3823, 0.4195, 0.622], ["O", "4a", 0.481, 0.0244, 0.7516]], "relaxed_in": "r²SCAN", "starting_structure": "a calculated one from the Materials Project"}, "ground_state": {"method": "r²SCAN", "program": "dft", "energy_above_hull_meV_per_atom": 38, "magnetic_order": "none"}, "run_times": {"this_property": ["r²SCAN DFPT Raman tensors and χ⁽²⁾ with their ground state (32 atoms, 18 k-points, further k-points of its own for the field's response): 2.6 min on 16 vCPUs (AMD EPYC)."]}}